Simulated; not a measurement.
{"formula": "MgAl4O7", "space_group": "C2/c", "property": "band gap's change with temperature", "method": {"name": "the non-adiabatic theory of Allen, Heine and Cardona, with r²SCAN's electrons and harmonic phonons from displaced atoms in a supercell", "program": "VASP 6.6.1, with our DFT code for the Born charges and the electronic permittivity; UPET 0.3.1 for the learned potentials; phonopy 4.13.0 to test the phonons; and our own scripts for the force constants, the longest polar waves and Fröhlich's estimate", "known_error": "In our tests on tetrahedral group IV, III–V and II–VI semiconductors, 12 slopes near 300 K were typically 12% off measurement, mostly too gentle, and 15 zero-point shifts 40% off (most against the values in Miglio et al., arXiv:2011.12765), mostly too large in size, but other crystals may err far more: in LiH the method missed nearly all of the gap's measured fall from 0 to 300 K."}, "notes": ["The phonons were calculated in one supercell, of 192 atoms and with one wave vector for its electrons, and interpolated to a mesh of 10×10×14, with a correction for longer polar waves.", "A broadening of the levels by 20 meV leaves the polar phonons' part of the slope unsure by about 20%, and usually too steep.", "Each shift, and each change of the cell, is from the static crystal, whose atoms are at rest. A band edge's shift is positive upward in energy. The edges' wave vectors are the ground state's, and a real or warm crystal may order its valleys otherwise. Excitons, spin–orbit coupling and the phonons' anharmonicity are left out.", "Fröhlich's binding, αħω, is what the field of the polar phonons alone would give a carrier at its band edge, and is only for comparison. Its mass is the square of the mean of √m over directions and over the edge's bands, a polar phonon's energy from the edge.", "The remaining notes are on the crystal's structure and ground state.", "The gap in r²SCAN is typically 20 to 30% too narrow, by our tests."], "caution": "Some of these results are doubtful; see the notes after them.", "values": {"slope_at_300_K_meV_per_K": null, "zero_point_shift_meV": null, "shift_at_300_K_meV": null}, "structure": {"cell": {"a": 12.331, "b": 8.648, "c": 5.273, "beta": 105.94}, "sites": [["Mg", "4e", 0, 0.2132, 0.25], ["Al", "8f", 0.1203, 0.4377, 0.7106], ["Al", "8f", 0.1509, 0.0832, 0.8284], ["O", "4e", 0, 0.4599, 0.25], ["O", "8f", 0.1067, 0.2442, 0.6259], ["O", "8f", 0.1078, 0.0786, 0.12], ["O", "8f", 0.1988, 0.4428, 0.0522]], "relaxed_in": "r²SCAN", "starting_structure": "a guess, made by putting other elements into another crystal's structure, and relaxing or resizing it with learned potentials"}, "ground_state": {"method": "r²SCAN", "program": "our DFT code", "energy_above_hull_meV_per_atom": 54, "band_gap_eV": 5.12, "magnetic_order": "none"}, "notes_on_the_results": {"notes": ["No value is given.", "In r²SCAN a phonon branch is imaginary or nearly so between the wave vectors that were calculated.", "Either the crystal is close to a distortion or the interpolation fails, and harmonic averages can't be trusted.", "Halving that mesh moves the shifts at 0 and 300 K by 61 and 294 meV, and the slope by 0.76 meV/K, which is too much to trust them.", "The run's numbers follow all the same, and may be far off.", "At a fixed lattice, zero-point motion moves the valence edge (at Γ) by +545 meV and the conduction edge (at Γ) by −260, and so the gap by −804.", "At 300 K these are +961, −393 and −1354 meV.", "For comparison, the long-range field of polar phonons alone would bind a hole by 449 meV (α = 9.9, with ⟨√m⟩² = 2.6 electron masses), and an electron by 179 meV (α = 3.9, with ⟨√m⟩² = 0.41 electron masses).", "That is Fröhlich's αħω, with ε∞ = 2.7, an ε₀ of about 41, which is too large to be sure of, and a mean polar phonon of 45 meV.", "The phonons' mean energy is 60 meV.", "The atoms' root mean square displacements along one axis at 0 and 300 K are, in pm: O 5.6 and 9.8; Mg 5.0 and 7.8; Al 4.5 and 8.2.", "The crystal distorts, or has imaginary modes at rest or under a slight strain, in the learned potential PET-OMAD, which relaxes the structure in place of DFT.", "The thermal expansion is left out, since in the learned potential PET-MAD, which relaxes the structure in place of DFT, the crystal's phonons, averaged over its pulls and pushes, have an imaginary mode of 71i cm⁻¹.", "It may be unstable, or turn so under a slight strain, but a potential can also invent such a mode.", "Without the expansion there are no totals.", "At a fixed lattice, the gap changes by −2.471 meV/K near 300 K.", "None of these shifts is settled.", "A hole couples so strongly that it may well trap itself, which this theory leaves out.", "Some phonons come out imaginary or next to zero from the interpolation, and the imaginary ones are left out.", "In a first supercell, of 96 atoms, a phonon branch came out imaginary or nearly so between the calculated wave vectors, so the run was repeated in one of 192 atoms, whose result this is.", "In the first supercell the gap's shifts at a fixed lattice, at 0 and 300 K, were −806 and −1461 meV, with a slope of −2.826 meV/K, and may be far off.", "In VASP's runs for the vibrations, the gap between the wave vectors of the ground state's edges is 5.11 eV before any shift."]}, "run_times": {"this_property": ["Our DFT code, r²SCAN single point (24 atoms, 36 k-points): 9 s on 4 vCPUs (AMD EPYC).", "Our DFT code, r²SCAN DFPT permittivity and Born charges with their ground state (24 atoms, 36 k-points, further k-points of its own for the field's response): 13 s on 16 vCPUs (AMD EPYC).", "The learned potential PET-OMAD, relaxation, and quasi-harmonic phonons in supercells (24-atom unit cell): 3.8 min on 16 vCPUs (AMD EPYC).", "The learned potential PET-MAD, relaxation, and quasi-harmonic phonons in supercells (24-atom unit cell): 3.5 min on 16 vCPUs (AMD EPYC).", "Our DFT code, r²SCAN single point with band energies, 3 runs (24 atoms, 36 k-points): from 7 s (bands at 10 k-points) to 8 s (bands at 17 k-points) on 4 vCPUs (AMD EPYC), summing to 23 s."]}}